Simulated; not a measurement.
{"formula": "LiMg2NpO6", "space_group": "R3", "property": "relaxed structure and formation energy", "method": {"name": "r²SCAN", "program": "dft", "known_error": "On compounds of Pa to Cm in our tests, with or without rVV10, it missed over 50 measured formation enthalpies by 0.07 to 0.08 eV per atom and 147 volumes by 2.2% on average."}, "notes": ["A learned potential took the relaxation's first steps, and DFT finished it. No distortion of lower symmetry was looked for, except any that an order of spins or orbitals brings, so the crystal may be unstable against one.", "The values with spin–orbit coupling rest on a further run, with no atom moved. All the others leave it out. With Pa to Cm we haven't tested the coupling's effect on the formation energy against measurement, and it can differ much between functionals and between programs.", "The hull is built from a list of measured and predicted phases of these elements, in the same method. Most of those were relaxed by a learned potential and then loosely by DFT, which in a few left the potential's cell as it was.", "In our tests the cohesive energies of Th to Cm missed by up to 1 eV per atom.", "A label such as Mg1 counts that element's sites, in the structure's order.", "The formation energy is relative to bcc Li, hcp Mg, α-Np and O₂ molecules.", "Our list of phases has no other structure of this formula, so none was compared.", "Neptunium has no stable isotope, so this crystal is radioactive.", "Where empty 5f levels set the gap, that in r²SCAN can be far narrower than a hybrid functional's, and we haven't tested it against measurement.", "With spin–orbit coupling a gap in r²SCAN is usually too narrow, so it needn't be nearer the real one than the gap without."], "structure": {"cell": {"a": 5.273, "c": 14.257}, "sites": [["Li", "3a", 0, 0, 0], ["Mg", "3a", 0, 0, 0.2096], ["Mg", "3a", 0, 0, 0.7232], ["Np", "3a", 0, 0, 0.519], ["O", "9b", 0.0112, 0.3546, 0.7832], ["O", "9b", 0.0453, 0.6781, 0.2753]], "relaxed_in": "r²SCAN", "before_relaxation": {"source": "a calculated one from the Alexandria database", "space_group": "R3", "cell": {"a": 5.328, "c": 14.447}, "sites": [["Li", "3a", 0, 0, 0], ["Mg", "3a", 0, 0, 0.2094], ["Mg", "3a", 0, 0, 0.7235], ["Np", "3a", 0, 0, 0.5194], ["O", "9b", 0.0093, 0.3541, 0.7833], ["O", "9b", 0.0459, 0.6783, 0.275]]}}, "values": {"formation_energy_eV_per_atom": -2.686, "energy_above_hull_meV_per_atom": 90, "cohesive_energy_eV_per_atom": 5.33, "band_gap_eV": 1.32, "gap_is_direct": true, "least_direct_gap_eV": 1.32, "density_g_per_cm3": 5.64, "volume_Å3_per_atom": 11.44, "magnetic_order": "none", "formation_energy_with_spin_orbit_eV_per_atom": -2.729, "band_gap_with_spin_orbit_eV": 1.05, "least_direct_gap_with_spin_orbit_eV": 1.07, "dimensions_of_bonding": 3, "is_polar": true, "nearest_neighbours_Å": {"Np–O": 2.01, "Mg–O": 2.03, "Li–O": 2.08}, "neighbours": {"Li": "6 O (3 at 2.08 and 3 at 2.36 Å) [LiO₆ octahedron, uneven bonds, angles 76 to 105°]", "Mg1": "6 O (3 at 2.05 and 3 at 2.14 Å) [MgO₆ octahedron, angles 82 to 101°]", "Mg2": "6 O (3 at 2.03 and 3 at 2.25 Å) [MgO₆ octahedron, uneven bonds, angles 73 to 104°]", "Np": "6 O (3 at 2.01 and 3 at 2.02 Å) [NpO₆ octahedron, angles 84 to 98°]", "O1": "1 Np at 2.02 Å, 2 Mg at 2.03 and 2.14 Å and 1 Li at 2.36 Å", "O2": "1 Np at 2.01 Å, 2 Mg at 2.05 and 2.25 Å and 1 Li at 2.08 Å"}, "shortest_distances_of_other_pairs_Å": {"Mg–Np": 2.91, "Li–Mg": 2.99, "Li–Np": 3.7, "Mg–Mg": 3.75}, "lowest_mixture_of_other_formulas": [{"formula": "Li2NpO4", "space_group": "Pnma", "share_of_atoms": 0.35, "formation_energy_eV_per_atom": -2.779, "structure_is_by_analogy": true}, {"formula": "MgO", "space_group": "Fm-3m", "share_of_atoms": 0.3, "formation_energy_eV_per_atom": -2.973, "structure_is_from": "the Materials Project"}, {"formula": "MgNpO4", "space_group": "Cmmm", "share_of_atoms": 0.3, "formation_energy_eV_per_atom": -3.034, "structure_is_by_analogy": true}, {"formula": "O2", "space_group": "C2/m", "share_of_atoms": 0.05, "formation_energy_eV_per_atom": -0.028, "structure_is_from": "the Materials Project"}], "energy_above_that_mixture_meV_per_atom": 90}, "notes_on_the_results": {"notes": ["Through its 6 O, Li shares a face with 1 Mg, edges with 3 Mg, and corners with 3 Mg and 6 Np. Through its 6 O, Mg1 shares a face with 1 Li, edges with 3 Np, and corners with 3 Li and 6 Mg (Mg–O–Mg 128 to 135°). Through its 6 O, Mg2 shares a face with 1 Np, edges with 3 Li, and corners with 6 Mg (Mg–O–Mg 128 to 135°) and 3 Np. Through its 6 O, Np shares a face with 1 Mg, edges with 3 Mg, and corners with 6 Li and 3 Mg.", "No moments survive from a start with parallel spins.", "The band gap is direct, at the zone-boundary point k = (0.5, 0, 0.5). The conduction bands are as low at Γ, to within 0.01 eV. Here k is in the reciprocal axes of the conventional cell."]}, "run_times": {"relaxation_and_ground_state": ["The learned potential PET-OMat, first guess at the structure, which DFT may not use (10 atoms): 9 s on 4 vCPUs (AMD EPYC).", "r²SCAN single point, 3 runs (10 atoms): from 10 s (4×4×4 k-mesh) to 47 s (98 k-points, spin-polarised) on 4 vCPUs (Intel Xeon), summing to 78 s.", "r²SCAN single point (10 atoms, 98 k-points, spin-polarised): 17 s on 16 vCPUs (Intel Xeon).", "r²SCAN relaxation (10 atoms, 98 k-points, 10 steps): 75 s on 4 vCPUs (Intel Xeon).", "r²SCAN single point with band energies, 3 runs (10 atoms, 98 k-points): from 17 s (bands at 30 k-points) to 27 s (bands at 92 k-points) on 4 vCPUs (Intel Xeon), summing to 63 s.", "r²SCAN+SOC single point with band energies (10 atoms, 4×4×4 k-mesh, bands at 11 k-points): 46 s on 4 vCPUs (Intel Xeon).", "r²SCAN+SOC single point with band energies (10 atoms, 4×4×4 k-mesh, with a search for the band edges over many further k-points): 78 s on 16 vCPUs (Intel Xeon).", "Together these used 43 vCPU-minutes."]}}